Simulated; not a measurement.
{"formula": "NbFeSb", "space_group": "F-43m", "property": "sound speeds, the Debye temperature, and rough estimates of the thermal conductivity", "method": {"name": "Christoffel's equation for sound, starting from the crystal as relaxed in r²SCAN+rVV10", "program": "dft", "run_in": "r²SCAN+rVV10", "by_quantity": ["Debye temperature, longitudinal speed of sound, transverse speed of sound: r²SCAN+rVV10, from the elastic constants"], "in_general": "The elastic constants, from strained cells in the ground state's own method, give the speeds and the Debye temperature. Cahill's model gives the conductivity of a glass, and Slack's formula a rough one for the crystal, with no scattering calculated and the anharmonicity guessed from Poisson's ratio. In our test on 51 measured crystals, with r²SCAN's elastic constants, Slack's was typically off by a factor of 2.6, either way. The ground state's own program gives the stresses. Our own scripts fit the elastic constants to them, and apply the published formulas."}, "structure": {"cell": {"a": 5.908}, "sites": [["Nb", "4a", 0, 0, 0], ["Fe", "4c", 0.25, 0.25, 0.25], ["Sb", "4b", 0.5, 0.5, 0.5]], "relaxed_in": "r²SCAN+rVV10", "starting_structure": "a calculated one from the Materials Project"}, "values": {"longitudinal_sound_speed_of_a_polycrystal_in_km/s": 5.92, "shear_sound_speed_of_a_polycrystal_in_km/s": 3.24, "Debye_mean_of_the_sound_speeds_in_km/s": 3.59, "highest_sound_speed_in_any_direction_in_km/s": 6.34, "lowest_sound_speed_in_any_direction_in_km/s": 2.91, "acoustic_impedance_of_a_polycrystal_in_MRayl": 51.6, "Debye_temperature_from_the_elastic_constants_in_K": 414, "least_lattice_thermal_conductivity_at_300_K_by_Cahill's_model_in_W/(m_K)": 0.91, "lattice_thermal_conductivity_at_300_K_by_Slack's_formula_in_W/(m_K)": 28.7}, "notes_on_the_results": {"notes": ["Sound, from the elastic constants by the DFT code's r²SCAN+rVV10: in a polycrystal 5.92 km/s lengthwise and 3.24 in shear, from a bulk modulus of 184 GPa, a shear modulus of 91.2 GPa and a density of 8.71 g/cm³. Its acoustic impedance is 51.6 MRayl.", "The three waves' speeds in km/s are 6.34, 2.91 and 2.91 along a. Over all directions they range from 2.91 to 6.34.", "Debye temperature: 414 K, from a mean speed of 3.59 km/s, which is over the single crystal's directions and weights the slowest waves most.", "Cahill's model gives 0.91 W/(m K) at 300 K for the conductivity that its lattice would have as a glass, which is roughly the least that it could have.", "Slack's formula gives 29 W/(m K) at 300 K, for 3 atoms in the primitive cell and a Grüneisen parameter of 1.70, which is only guessed from Poisson's ratio, 0.29. No scattering of phonons was calculated."]}, "run_times": {"this_calculation": ["r²SCAN+rVV10 relaxation in a fixed cell for the elastic constants, 2 runs (3 atoms, 1,024 k-points, 3 steps): 15 s each on 4 vCPUs (AMD EPYC)."]}}